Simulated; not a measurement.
{"formula": "Sr2MnRh3As4", "space_group": "P-4m2", "property": "orbital make-up of the electronic states", "method": {"name": "r²SCAN, with Löwdin's projections of the states", "program": "our DFT code", "known_error": "In our tests on 61 crystals, our DFT code and VASP agreed within 0.05 eV on a centre and 1 point on a share nine times in ten, but another choice of orbitals often changes a share by 10 to 60% of itself, and typically moves a centre by 0.1 eV, or by 0.3 for an early metal's d and 0.7 for a metal's p."}, "notes": ["Our DFT code projects the states on free atoms' orbitals, made orthogonal by Löwdin's method, and our own script averages over energy, so counts and shares are approximate.", "A shell's centre is the mean energy of the middle 80% of its filled states, over all its element's atoms, and its marks are the means around their 10% and 90% points. Its count includes its share of the bonds, so a formally empty shell has one too.", "Energies are from the Fermi level, and states are counted down to −12 eV, or −17 for As 4s and As 4p. A shell may have gaps between its marks, so its centre is a mean and needn't be a level. Weight in a distant band can pull a mark far out, and the centre too.", "Densities of states are of both spins, and are converged to about 5%, except beside narrow peaks and in dips. Those at the Fermi level are averaged over about 0.1 eV, so beside a steep edge they take in its tail.", "The rest of the states lies in shells that aren't named, such as most elements' outer s, or in no orbital, as between the atoms. Most metals' empty p shells aren't projected on, so their neighbours' counts and shares take in part of that weight.", "The empty d shell of Sr is projected on for the shares, and not for the counts.", "The d shell of Sr is wide enough to take in part of the neighbours' states, so its weight at the Fermi level can be too high.", "The remaining notes are on the crystal's structure and ground state.", "r²SCAN can give a metal moments that are too large, or that the real one lacks, and can choose the wrong order."], "structure": {"cell": {"a": 4.349, "c": 10.158}, "sites": [["Sr", "2g", 0, 0.5, 0.2579], ["Mn", "1a", 0, 0, 0], ["Rh", "1b", 0.5, 0.5, 0], ["Rh", "2g", 0, 0.5, 0.6123], ["As", "1c", 0.5, 0.5, 0.5], ["As", "1d", 0, 0, 0.5], ["As", "2g", 0, 0.5, 0.863]], "relaxed_in": "r²SCAN", "starting_structure": "a calculated one from the Alexandria database"}, "values": {"filled_shells": {"Mn 3d": {"electrons_per_atom": 5.6, "centre_eV": -3.24, "lower_mark_eV": -4.6, "upper_mark_eV": -1.2}, "Rh 4d": {"electrons_per_atom": 8.5, "centre_eV": -2.6, "lower_mark_eV": -4.9, "upper_mark_eV": -0.8}, "As 4s": {"electrons_per_atom": 1.7, "centre_eV": -11.58, "lower_mark_eV": -12.6, "upper_mark_eV": -7.2}, "As 4p": {"electrons_per_atom": 3.8, "centre_eV": -3.76, "lower_mark_eV": -5.8, "upper_mark_eV": -0.8}}, "states_at_the_fermi_level_per_eV_per_atom": 0.54, "mean_states_per_eV_per_atom_in_ranges_from_the_fermi_level": {"−1.5 to 0 eV": 0.69, "−0.3 to 0 eV": 0.58, "0 to 0.3 eV": 0.48, "0 to 1.5 eV": 0.42}, "shares_at_the_fermi_level_percent": {"Rh 4d": 42, "As 4p": 29, "Sr 4d": 12, "Mn 3d": 8, "As 4s": 4, "the rest": 6}, "states_at_the_fermi_level_per_eV_per_atom_of_its_element": {"Sr 4d": 0.31, "Mn 3d": 0.44, "Rh 4d": 0.76, "As 4s": 0.059, "As 4p": 0.39}}, "ground_state": {"method": "r²SCAN", "program": "our DFT code", "energy_above_hull_meV_per_atom": 76, "magnetic_order": "antiferromagnetic"}, "notes_on_the_results": {"notes": ["Within 1.5 eV of the Fermi level the density of states, per eV and atom and averaged over about 0.1 eV, is highest (0.83) at the lower end of that range. Within 1.5 eV of the Fermi level it is lowest (0.33) at +0.90 eV."]}, "run_times": {"this_property": ["Our DFT code, r²SCAN single point with density of states, 2 runs (20 atoms, 128 k-points, 840-point k-mesh for the density of states, spin-polarised): 3.1 to 3.3 min each on 16 vCPUs (AMD EPYC).", "Of these, the runs added for the analysis of the shells (methods run: r²SCAN) used 50 vCPU-minutes.", "Of these, the runs added for the analysis of the Fermi level (methods run: r²SCAN) used 53 vCPU-minutes.", "A calculation may also rest on runs that weren't added for it."]}}